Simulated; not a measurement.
{"formula": "Sr2LaAl2Sb4", "space_group": "C2/m", "property": "Mössbauer parameters", "of": {"nucleus": "121Sb"}, "method": {"name": "r²SCAN+rVV10", "program": "dft", "known_error": "In our tests its isomer shifts missed 16 measured ones by 0.5 mm/s on average, and its quadrupole couplings missed 83 measured ones of various elements, three of them Sb's, by 10% in the median."}, "notes": ["The parameters are for atoms at rest. Velocities are for the γ ray of 37.13 keV. The coupling is eQVzz, for the ground level's tabulated quadrupole moment Q of −543 mb (Stone, IAEA, INDC(NDS)-0833, 2021). A site's number counts its element's sites in the structure's order.", "The isomer shift is against InSb, from the density at the nucleus by a straight line that is fitted to the measured shifts of 16 sites. In our tests that line put InSb itself at +0.47 mm/s, and not at zero. How well it ranks similar crystals hasn't been tested.", "Spin–orbit coupling is left out, which can move the gradients at and beside Sb. In our tests it moved some heavy elements' by next to nothing, and Bi's in Bi₂Se₃ by over half."], "values": {"sites": {"Sb1": {"isomer_shift_mm_per_s": 0.81, "quadrupole_coupling_mm_per_s": 6.1, "Vzz_1e21_V_per_m2": -13.9, "asymmetry": 0.64, "Vzz_axis": "at 70° to its shortest bond (to Al)"}, "Sb2": {"isomer_shift_mm_per_s": 0.55, "quadrupole_coupling_mm_per_s": -10.83, "Vzz_1e21_V_per_m2": 24.7, "asymmetry": 0.01, "Vzz_axis": "towards a neighbouring Al"}}, "mean_isomer_shift_mm_per_s": 0.68}, "structure": {"cell": {"a": 16.375, "b": 4.554, "c": 7.901, "beta": 108.96}, "sites": [["Sr", "4i", 0.1282, 0, 0.5572], ["La", "2a", 0, 0, 0], ["Al", "4i", 0.3252, 0, 0.0056], ["Sb", "4i", 0.2134, 0, 0.2048], ["Sb", "4i", 0.4779, 0, 0.2701]], "relaxed_in": "r²SCAN+rVV10", "starting_structure": "a calculated one from the Alexandria database"}, "ground_state": {"method": "r²SCAN+rVV10", "program": "dft", "energy_above_hull_meV_per_atom": 99, "magnetic_order": "none"}, "notes_on_the_results": {"notes": ["By Löwdin's projections, Sb1's valence shell holds 1.48 s and 3.73 p electrons, of which the p orbital along the axis of Vzz holds 1.33 electrons, and the two across it 1.20 each on average; Sb2's valence shell holds 1.51 s and 3.79 p electrons, of which the p orbital along the axis of Vzz holds 1.09 electrons, and the two across it 1.35 each on average. These counts move charge from anions to cations, so they compare only between sites with like neighbours, and to about 0.03 electron. In our tests such counts followed large changes of a gradient, but not always those of about 10%. In a few test crystals an s electron was worth about −19 mm/s of shift, and a p electron +1."]}, "run_times": {"this_property": ["r²SCAN+rVV10 single point with electric field gradients, 2 runs (9 atoms): 29 s (768 k-points) and 49 s (1,536 k-points) on 16 vCPUs.", "r²SCAN+rVV10 single point (9 atoms, 384 k-points): 22 s on 16 vCPUs (AMD EPYC).", "Together these used 27 vCPU-minutes."]}}